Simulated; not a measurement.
{"formula": "Ti2PtCu", "space_group": "P4/mmm", "property": "magnetic moments under pressure", "method": {"name": "r²SCAN, from cells of slightly less and more volume with the shape and atoms relaxed, at 0 K", "program": "dft", "known_error": "In our tests of r²SCAN on three strongly magnetic metals, the net moment's fall with pressure was within 12% of the measured one in two of them, but three times too small in YFe₂, and in 29 crystals whose d ln m/d ln V was 1 or more, another meta-GGA found no magnetic order in half, and typically differed by a factor of two in the rest."}, "notes": ["The values leave out spin–orbit coupling.", "The remaining notes are on the crystal's structure and ground state.", "r²SCAN can give a metal moments that are too large, or that the real one lacks, and can choose the wrong order."], "structure": {"cell": {"a": 3.933, "c": 3.826}, "sites": [["Ti", "2e", 0, 0.5, 0.5], ["Pt", "1a", 0, 0, 0], ["Cu", "1c", 0.5, 0.5, 0]], "relaxed_in": "r²SCAN", "starting_structure": "a calculated one from the Alexandria database"}, "values": {"log_moment_slope_with_log_volume": 0.73, "hydrostatic_bulk_modulus_GPa": 162}, "ground_state": {"method": "r²SCAN", "program": "dft", "energy_above_hull_meV_per_atom": 61, "magnetic_order": "antiferromagnetic"}, "notes_on_the_results": {"notes": ["With 2% less and more volume (steps of 0.02 in ln V), and the shape and atoms relaxed, in the same magnetic order, the pressure changes by +3.38 and −3.10 GPa, which is a bulk modulus of 162 GPa. Each 1% of volume changes a by 0.45% and c by 0.09%.", "The integral of the spin density's size, which is 0.38 μB per atom, changes by −1.45% when squeezed and by +1.47% when stretched, so d ln m/d ln V is 0.73."]}, "run_times": {"this_property": ["r²SCAN relaxation in a fixed cell, 5 runs (8 atoms, 810 k-points, spin-polarised, 1 step): 8 to 37 s each on 16 vCPUs, summing to 81 s."]}}